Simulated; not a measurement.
{"formula": "Cs2Li2UTe4", "space_group": "C2/m", "property": "magnetic ordering temperature, exchange couplings and magnons", "method": {"name": "r²SCAN+rVV10 fit to collinear orders' energies, with a classical Monte Carlo", "program": "The DFT code and UppASD 6.0.2", "known_error": "Our tests had too few crystals with such spins to give its error."}, "notes": ["These values belong to the calculated collinear order, which may well not be the real one, and another order would have others.", "The couplings are from the energies of collinear orders, with the relaxed crystal held. 14 runs were made, in cells of up to 36 atoms. The k-meshes have 36 to 81 points.", "The Curie–Weiss temperature is much rougher than an ordering temperature, and can have the wrong sign where couplings compete.", "With the same couplings, quantum spins S would have mean-field and Curie–Weiss temperatures (S + 1)/S times as large as these classical ones.", "The remaining notes are on the crystal's structure and ground state.", "A partly filled 5f shell has several states in r²SCAN, and a calculation can end in one that is up to 0.1 eV per atom above the lowest, with another gap and another ranking of the magnetic orders. In our tests, r²SCAN's volumes for metals with moments on uranium ran from 4% too small to 7% too large.", "With spin–orbit coupling a gap in r²SCAN+rVV10 is usually too narrow, so it needn't be nearer the real one than the gap without.", "r²SCAN+rVV10 can choose the wrong magnetic order, or give one to a crystal that really has none."], "caution": "Some of these results are doubtful; see the notes after them.", "structure": {"cell": {"a": 16.732, "b": 4.606, "c": 8.731, "beta": 108.88}, "sites": [["Cs", "4i", 0.1367, 0, 0.5639], ["Li", "4i", 0.3196, 0, 0.0138], ["U", "2a", 0, 0, 0], ["Te", "4i", 0.192, 0, 0.164], ["Te", "4i", 0.4845, 0, 0.227]], "relaxed_in": "r²SCAN+rVV10", "starting_structure": "a calculated one from the Alexandria database"}, "values": {"neel_temperature_K": null}, "ground_state": {"method": "r²SCAN+rVV10", "program": "dft", "energy_above_hull_meV_per_atom": 0, "magnetic_order": "antiferromagnetic", "kind_of_order_is_decided_in_this_method": false}, "notes_on_the_results": {"notes": ["Because of the f moments of U, none of the figures below is given as a value.", "They are fitted to E = −Σ J e·e over pairs of unit vectors, so a positive J favours parallel spins. There are 4 couplings, out to 9.2 Å, which take in those of longer bonds. Of the couplings, 1 is too small to tell from none, and taken as none. The fit misses the energies by 0.15 meV per spin, where those energies span 10 meV per spin. So large a misfit could hide weak couplings that matter, so the results are rough. The spins are U 2.0 μB, by the orders' net moments. In this method it is a metal, whose couplings can reach much further than these cells show, so the fit is rougher than an insulator's. Spin–orbit coupling is left out, and the functional describes the f moments of U badly, so what follows may be far from the truth.", "The chief couplings in meV, each with the first atom's number of such neighbours and how their spins lie: U–U +4.73 (2 at 4.61 Å, parallel), −0.34 (4 at 8.68 Å, opposed), −0.17 (2 at 8.73 Å, opposed).", "All of one atom's couplings add up to: U +11.2 meV. In such a sum each counts as positive where it favours this order. In the model, parallel spins lie 1.7 meV per spin above this order, with the structure held.", "In the model this order is stable against every small turn, so no spiral, canting or other order lies lower.", "In a classical Monte Carlo (UppASD) it orders at 20 K, against 43 K in mean field. In one direction its order has next to no stiffness, since its layers or chains are hardly coupled or since couplings cancel, and a lone layer or chain of such spins never quite orders. So the Monte Carlo's figure is only an estimate: the temperature at which the order spreads across the finite sample that was simulated, or across one of its layers. Whether and where the real crystal orders would depend on its anisotropy and on quantum fluctuations, which are left out. The Curie–Weiss temperature is +30 K.", "Magnons, by UppASD's linear spin-wave theory without anisotropy: their band is 21 meV wide, and long waves travel at 2.9 km/s in the fastest direction and 0.94 in the slowest. The higher magnons would be broadened by the electrons' spin flips.", "The remaining notes are on the crystal's structure and ground state.", "The ground state's moments on uranium are the spins alone, without the orbital moments that spin–orbit coupling brings. The real moments on uranium, and their order, may be quite different, and in many such metals they vanish.", "The magnetic order is undecided, since the lowest states are too close to rank with confidence.", "In r²SCAN+rVV10, a gap as narrow as this crystal's is often half the real one, or less."]}, "run_times": {"this_property": ["r²SCAN+rVV10 single point, 14 runs (spin-polarised): from 27 s (18 atoms, 70 k-points) to 2.4 min (36 atoms, 36 k-points) on 16 vCPUs (Intel Xeon), summing to 15 min.", "UppASD, classical Heisenberg Monte Carlo temperature scan with the model's ground state and spin waves (2 spins and 8 couplings per cell, supercells of some thousands of spins): 13 s on 16 vCPUs (Intel Xeon).", "Together these used 4.0 vCPU-hours."]}}